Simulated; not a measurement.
{"formula": "Sr2IrO4", "space_group": "I4/mmm", "property": "phonon-limited electrical resistivity", "method": {"name": "An attempt at harmonic phonons and their coupling to each spin's electrons by linear response in PBEsol, without spin–orbit coupling", "program": "dft", "known_error": "It leaves out magnons and disorder of the spins, and in our tests it gave 0.24 to 0.79 times the measured resistivities of seven magnets that are ordered at 300 K, and Fe's current a polarisation of 21%, against 77% measured in a film (arXiv:2412.20531)."}, "notes": ["It's in PBEsol since we don't run r²SCAN's linear response on magnets.", "The remaining notes are on the crystal's structure and ground state.", "A real form can lie above another if it is made at high pressure or temperature. DFT can also misrank two forms, as r²SCAN puts rutile above anatase, and hcp Co above bcc.", "Without a U, r²SCAN can turn an insulating oxide or halide with moments into a metal.", "The magnetic orders were compared without spin–orbit coupling, which is strong on Ir, and can change which is lowest.", "r²SCAN can give a metal moments that are too large, or that the real one lacks, and can choose the wrong order."], "caution": "The crystal's structure or ground state is in some doubt; see the notes after the results.", "values": {"resistivity_300K_microohm_cm": null}, "structure": {"cell": {"a": 3.913, "c": 12.656}, "sites": [["Sr", "4e", 0, 0, 0.354], ["Ir", "2a", 0, 0, 0], ["O", "4c", 0, 0.5, 0], ["O", "4e", 0, 0, 0.1626]], "relaxed_in": "r²SCAN", "starting_structure": "a calculated one from the Materials Project"}, "ground_state": {"method": "r²SCAN", "program": "dft", "energy_above_hull_meV_per_atom": 26, "magnetic_order": "ferromagnetic", "kind_of_order_is_decided_in_this_method": false}, "notes_on_the_results": {"notes": ["No value is given. PBEsol loses its moments, so the response would be of another state than the ground state's. Either state may be the real one.", "The remaining notes are on the crystal's structure and ground state.", "Another structure of this formula, a measured one (COD 1521812) in space group I4_1/acd, lies 19 meV per atom below the crystal.", "The magnetic order is undecided, since the lowest states are too close to rank with confidence.", "Spin–orbit coupling takes the ground state's density of states at the Fermi level from 0.30 to 0.36 per eV per atom.", "Spin–orbit coupling takes the ground state's largest spin moment from 0.42 to 0.13 μB."]}, "run_times": {"this_property": ["PBEsol single point, 3 runs (7 atoms): from 6 s (100 k-points, spin-polarised) to 14 s (972 k-points, spin-polarised) on 4 vCPUs (AMD EPYC), summing to 28 s.", "PBEsol relaxation (7 atoms, 400 k-points, 6 steps): 11 s on 4 vCPUs (AMD EPYC).", "Together these used 2.6 vCPU-minutes."]}}